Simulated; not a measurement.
{"formula": "CaPd6Bi2", "space_group": "P-3m1", "property": "orbital make-up of the electronic states", "method": {"name": "r²SCAN, with Löwdin's projections of the states", "program": "our DFT code", "known_error": "In our tests on 61 crystals, our DFT code and VASP agreed within 0.05 eV on a centre and 1 point on a share nine times in ten, but another choice of orbitals often changes a share by 10 to 60% of itself, and typically moves a centre by 0.1 eV, or by 0.3 for an early metal's d and 0.7 for a metal's p."}, "notes": ["Our DFT code projects the states on free atoms' orbitals, made orthogonal by Löwdin's method, and our own script averages over energy, so counts and shares are approximate.", "A shell's centre is the mean energy of the middle 80% of its filled states, over all its element's atoms, and its marks are the means around their 10% and 90% points. Its count includes its share of the bonds, so a formally empty shell has one too.", "Energies are from the Fermi level, and states are counted down to −12 eV, or −17 for Bi 6s and Bi 6p. A shell may have gaps between its marks, so its centre is a mean and needn't be a level. Weight in a distant band can pull a mark far out, and the centre too.", "Densities of states are of both spins, and are converged to about 5%, except beside narrow peaks and in dips. Those at the Fermi level are averaged over about 0.1 eV, so beside a steep edge they take in its tail.", "The rest of the states lies in shells that aren't named, such as most elements' outer s, or in no orbital, as between the atoms. Most metals' empty p shells aren't projected on, so their neighbours' counts and shares take in part of that weight.", "The empty d shell of Ca is projected on for the shares, and not for the counts.", "The d shell of Ca is wide enough to take in part of the neighbours' states, so its weight at the Fermi level can be too high.", "These states are calculated without spin–orbit coupling, which would split Bi 6p."], "values": {"filled_shells": {"Pd 4d": {"electrons_per_atom": 9.4, "centre_eV": -2.67, "lower_mark_eV": -4.4, "upper_mark_eV": -1.1}, "Bi 6s": {"electrons_per_atom": 1.7, "centre_eV": -11.51, "lower_mark_eV": -12.1, "upper_mark_eV": -4.8}, "Bi 6p": {"electrons_per_atom": 3.4, "centre_eV": -3.81, "lower_mark_eV": -5.6, "upper_mark_eV": -0.8}}, "states_at_the_fermi_level_per_eV_per_atom": 0.49, "mean_states_per_eV_per_atom_in_ranges_from_the_fermi_level": {"−1.5 to 0 eV": 1.03, "−0.3 to 0 eV": 0.51, "0 to 0.3 eV": 0.47, "0 to 1.5 eV": 0.37}, "shares_at_the_fermi_level_percent": {"Pd 4d": 53, "Bi 6p": 22, "Ca 3d": 5, "Bi 6s": 4, "the rest": 16}, "states_at_the_fermi_level_per_eV_per_atom_of_its_element": {"Ca 3d": 0.22, "Pd 4d": 0.39, "Bi 6s": 0.094, "Bi 6p": 0.49}}, "structure": {"cell": {"a": 4.659, "c": 9.038}, "sites": [["Ca", "1a", 0, 0, 0], ["Pd", "2c", 0, 0, 0.3433], ["Pd", "2d", "1/3", "2/3", 0.1706], ["Pd", "2d", "1/3", "2/3", 0.4715], ["Bi", "2d", "1/3", "2/3", 0.7663]], "relaxed_in": "r²SCAN", "starting_structure": "a calculated one from the Alexandria database"}, "ground_state": {"method": "r²SCAN", "program": "our DFT code", "energy_above_hull_meV_per_atom": 59, "magnetic_order": "none"}, "notes_on_the_results": {"notes": ["Within 1.5 eV of the Fermi level the density of states, per eV and atom and averaged over about 0.1 eV, is highest (2.06) at −1.40 eV. It stays above half of that from −1.98 to −0.98 eV, which reaches beyond those 1.5 eV. Within 1.5 eV of the Fermi level it is lowest (0.29) at +1.20 eV."]}, "run_times": {"this_property": ["Our DFT code, r²SCAN single point with density of states, 2 runs (9 atoms, 324 k-points, 2,048-point k-mesh for the density of states): 18 to 19 s each on 16 vCPUs (AMD EPYC).", "Of these, the runs added for the analysis of the shells (methods run: r²SCAN) used 4.8 vCPU-minutes.", "Of these, the runs added for the analysis of the Fermi level (methods run: r²SCAN) used 5.1 vCPU-minutes.", "A calculation may also rest on runs that weren't added for it."]}}